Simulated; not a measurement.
{"formula": "RbLiCd3O4", "space_group": "Cm", "property": "orbital make-up of the electronic states", "method": {"name": "r²SCAN, with Löwdin's projections of the states", "program": "our DFT code", "known_error": "In our tests on 61 crystals, our DFT code and VASP agreed within 0.05 eV on a centre and 1 point on a share nine times in ten, but another choice of orbitals often changes a share by 10 to 60% of itself, and typically moves a centre by 0.1 eV, or by 0.3 for an early metal's d and 0.7 for a metal's p."}, "notes": ["Our DFT code projects the states on free atoms' orbitals, made orthogonal by Löwdin's method, and our own script averages over energy, so counts and shares are approximate.", "A shell's centre is the mean energy of the middle 80% of its filled states, over all its element's atoms, and its marks are the means around their 10% and 90% points. Its count includes its share of the bonds, so a formally empty shell has one too.", "What a shell has below the lowest energy that is counted, as in the 2s bands of N, O and F, is left out, so its count can be short.", "In our tests against measurement (in arXiv:1505.05245 and arXiv:2007.11150), r²SCAN put the d states of Zn and Cd 1.6 to 3.2 eV too high.", "Energies are from the valence-band top, and states are counted down to −12 eV, or −17 for Rb 4p and Cd 4d. A shell may have gaps between its marks, so its centre is a mean and needn't be a level. Weight in a distant band can pull a mark far out, and the centre too.", "The shares of the highest filled and the lowest empty state are means over any states that are degenerate with them. Those within 0.3 eV can differ, since a flatter band nearby can outweigh that state.", "These states are calculated without spin–orbit coupling, which would split Rb 4p.", "The remaining notes are on the crystal's structure and ground state.", "The gap of an oxide of Zn, Cd, In or tetravalent Sn in r²SCAN is often half the real one."], "caution": "Some of these results are doubtful; see the notes after them.", "structure": {"cell": {"a": 11.984, "b": 3.688, "c": 8.638, "beta": 133.1}, "sites": [["Rb", "2a", 0, 0, 0], ["Li", "2a", 0.2121, 0, 0.6293], ["Cd", "2a", 0.3856, 0, 0.2429], ["Cd", "2a", 0.6383, 0, 0.8055], ["Cd", "2a", 0.7942, 0, 0.4714], ["O", "2a", 0.2726, 0, 0.9043], ["O", "2a", 0.4016, 0, 0.6608], ["O", "2a", 0.6278, 0, 0.5107], ["O", "2a", 0.7551, 0, 0.1882]], "relaxed_in": "r²SCAN", "starting_structure": "a calculated one, made by putting other elements into a structure from the Materials Project or the Crystallography Open Database and relaxing it with the learned potential PET-OMat"}, "values": {"filled_shells": {"Rb 4p": {"electrons_per_atom": 5.9, "centre_eV": -9.86, "lower_mark_eV": -10.0, "upper_mark_eV": -9.4}, "Cd 4d": {"electrons_per_atom": 9.9, "centre_eV": -6.57, "lower_mark_eV": -7.0, "upper_mark_eV": -5.3}, "O 2p": {"electrons_per_atom": 5.3, "centre_eV": -1.54, "lower_mark_eV": -4.5, "upper_mark_eV": -0.4}}, "shares_within_0.3_eV_of_the_valence_band_top_percent": {"O 2p": 88, "Cd 4d": 10, "the rest": 3}, "shares_within_0.3_eV_of_the_conduction_band_bottom_percent": {"O 2p": 21, "Cd 4d": 1, "the rest": 77}, "shares_of_the_highest_filled_state_percent": {"O 2p": 88, "Cd 4d": 10, "the rest": 2}, "shares_of_the_lowest_empty_state_percent": {"O 2p": 16, "Cd 4d": 1, "the rest": 83}}, "ground_state": {"method": "r²SCAN", "program": "our DFT code", "energy_above_hull_meV_per_atom": 3, "magnetic_order": "none"}, "notes_on_the_results": {"notes": ["The highest energy at which Rb 4p holds most of the states is −9.37 eV, and the next band begins 2.15 eV above that.", "The rest of the states lies in shells that aren't named, such as most elements' outer s, or in no orbital, as between the atoms. At the conduction-band bottom it is so large that the named shells are a poor description. Most metals' empty p shells aren't projected on, so their neighbours' counts and shares take in part of that weight."]}, "run_times": {"this_property": ["Our DFT code, r²SCAN single point with density of states (9 atoms, 8×8×8 k-mesh, 16×16×16 k-mesh for the density of states): 97 s on 16 vCPUs (Intel Xeon)."]}}